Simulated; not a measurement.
{"material": "ZrO2 with Mn on 9.38% of the cation sites and compensating vacancies on 4.69% of the O sites, stress-free", "series": ["ZrO2 with 3 X on cation sites and 3 anion vacancies, in a cell of 32 formula units, stress-free: the element X changes", "Fluorite oxides with 3 Mn on cation sites and 3 anion vacancies, in a cell of 32 formula units, stress-free: the host changes", "ZrO2 with n Mn on cation sites and n anion vacancies, in a cell of 32 formula units, stress-free: the number n changes"], "method": "Plane-wave PAW DFT in our DFT code, with static nuclei, in a neutral periodic cell of 32 formula units, Zr29Mn3O61. Structures were searched with the learned potential PET-MAD, which also proposed the steps, and relaxed on r²SCAN+rVV10's forces at the k-point (¼, ¼, ¼). Values in r²SCAN, PBEsol and LDA are each relaxed again in that functional, on its own lattice, and HSE06's are single points on the r²SCAN+rVV10 structures. Energies, gaps and charges are taken on four k-points that include Γ, after a search for lower electronic states, which also tries spin in the main method, and in the others if the gap is narrow. A gap is between the last filled and the first empty level there, a defect's included. The smooth cutoff is centred at 570 eV, or 510 eV in HSE06. The cell's edges are free and its angles held. The polar phase's long axis is a, its polar and spacer layers alternate along b, and its polar axis is c. Space groups are those of the pure oxides. The starting state was tested for a plateau by relaxing its atoms further, towards 0.001 eV/Å, and then its cell if they moved, and any fall of over 0.5 meV per formula unit was kept. The reversed states and any minimum on a route weren't tested so. The cations are in one fixed quasi-random arrangement. The moments of Mn start high and parallel, and there is no Hubbard U. The search for lower states seldom changes that order, though opposed moments can lie lower, and by unlike amounts in different structures. Coordinations are Hoppe's effective ones, with their weighted bond lengths. The dopants' and vacancies' sites aren't searched again in the reversed state, so it can differ in energy. Uniform reversal is a climbing elastic band on which the rows of anions along c are held in step, as is the ions' net shift along a and b. The atoms are otherwise free. A barrier is its top over the starting state. That top wasn't tested for a second unstable direction, so a lower way may lie beside it. The polarisation is half the charge that a reversal moves along c, by Berry phases. Those phases, and the images' and the reversed state's energies, are at (¼, ¼, ¼). The steepest slope is the field along c at which the band's own path would run downhill throughout. Nothing is relaxed in a field, so it only estimates the intrinsic coercive field. Real films switch by nuclei and moving walls, at lower fields. The free path holds no atoms, and its barrier depends on the cell's size. It was searched with PET-MAD, on which its way between the saddles rests. The other methods have only the saddle that is highest in the main one.", "known_errors": ["The checks against measurements give mean differences, for r²SCAN+rVV10 unless another method is named. Our marks were set beforehand. A value's is in brackets, and changes between compositions or stresses have to be within 50% of their size, with 80% going the right way.", "The polarisation by the tetragonal route, against spontaneous ones inferred from Y-doped HfO2 films: 12% off on 3 values (mark 20%). This met our marks.", "That polarisation, against √3 times the remanent one of (111) HfO2 films with Ce, Y or Zr: 2.1 times as large on 5 values (mark 20%); the changes are 46% off; 2 of 2 go the right way. This missed our marks. A remanent value counts only the part of a film that is polar and switches.", "The steepest slope of a uniform reversal's energy against its polarisation, on the route where it's least, against the coercive fields along c of (111) HfO2 films with Ce, Y or Zr: 7.7 times as large on 5 values (mark 50%). This missed our marks. Films switch by nuclei and moving walls.", "Barriers have no measured values. Other dopants weren't checked, nor the effects of vacancies or strain.", "VASP's r²SCAN+rVV10 differs by 4% on 22 barriers (of 74 meV per formula unit on average).", "In undoped crystals, on 24 barriers (of 106 meV per formula unit on average), the differences from the RPA are 5% for r²SCAN+rVV10, 7% for r²SCAN, 5% for PBEsol, 9% for LDA and 12% for HSE06.", "The free path is searched twice, the second time harder, and the lower sound one is kept. ", "Our DFT code warns that the Berry phases' mesh is coarse, but 2×2×4 k-points changed 15 polarisations by 0.3% at most.", "Another quasi-random arrangement of the dopants changed 48 uniform barriers by 11% on average, and 37 meV per formula unit at most."], "doubts": ["Some of these results are doubtful; see the notes after them."], "starting_state": {"r²SCAN+rVV10": {"a_b_c_A": [5.219, 5.086, 5.092], "volume_per_cation_site_A3": 33.79, "by_element": {"Mn": {"coordination": 5.2, "bond_A": 2.137, "bader_charge_e": 1.51}, "Zr": {"coordination": 6.5, "bond_A": 2.137, "bader_charge_e": 2.68}, "O": {"coordination": 3.4, "bond_A": 2.138, "bader_charge_e": -1.35}}, "mean_anion_shifts_from_fluorite_A": {"tetragonal_along_a": 0.301, "polar_along_c": 0.228, "antipolar_along_c": 0.227}, "moment_muB": 15.0}, "gap_eV": {"r²SCAN+rVV10": 1.86, "HSE06": 3.38}}, "uniform_reversal": {"by the tetragonal structure": {"motion": "The threefold oxygens go back through their fluorite sites, and the same layers end polar.", "barrier_meV_per_formula_unit": {"r²SCAN+rVV10": 15.1, "r²SCAN": 16.1, "PBEsol": 15.1, "HSE06": 15.0}, "polarisation_uC_per_cm2": {"r²SCAN+rVV10": 40.4, "r²SCAN": 40.2, "PBEsol": 42.4, "LDA": 41.0}, "steepest_slope_as_a_field_there_and_back_MV_per_cm": {"r²SCAN+rVV10": [5.0, 4.0], "r²SCAN": [5.1, 3.4], "PBEsol": [4.9, 3.4], "LDA": [7.0, 6.3]}, "reversed_state's_energy_meV_per_formula_unit": {"r²SCAN+rVV10": 9.8, "r²SCAN": 9.2, "PBEsol": 8.2, "LDA": 8.1}, "r²SCAN+rVV10": {"tetragonal_minimum": "none, so the band may pass by other structures", "anions'_mean_travel_against_the_cations_A": 0.445, "effective_charge_of_an_anion_over_that_travel_e": -2.01, "images": {"charge_switched_uC_per_cm2": [0.0, 5.1, 11.0, 17.5, 24.9, 32.5, 39.9, 47.8, 54.7, 61.6, 67.9, 74.8, 80.8], "energy_meV_per_formula_unit": [0.0, 3.2, 9.1, 11.8, 9.2, 3.3, -1.2, 2.7, 9.3, 13.1, 15.2, 12.4, 9.8], "largest_force_left_eV_per_A": 0.08}}, "top": {"r²SCAN+rVV10": {"a_b_c_A": [5.211, 5.09, 5.092], "volume_per_cation_site_A3": 33.77, "by_element": {"Mn": {"coordination": 4.8, "bond_A": 2.123, "bader_charge_e": 1.51}, "Zr": {"coordination": 6.4, "bond_A": 2.136, "bader_charge_e": 2.68}, "O": {"coordination": 3.3, "bond_A": 2.136, "bader_charge_e": -1.35}}, "mean_anion_shifts_from_fluorite_A": {"tetragonal_along_a": 0.271, "polar_along_c": -0.14, "antipolar_along_c": -0.123}, "moment_muB": 15.0}, "gap_eV": {"r²SCAN+rVV10": 1.79, "HSE06": 3.27}}}, "with the layers changing roles": {"motion": "The spacer layers turn polar as the polar ones turn into spacers. Halfway is the Pbcn structure, or the tetragonal one where the antipolar shift vanishes.", "no_band_to_a_reversed_state": "In r²SCAN+rVV10 the reversed state relaxed to a structure nearer to the tetragonal phase. It ended 0.44 Å rms from the pure tetragonal phase, with 10 atoms over 0.7 Å from its sites, and 23% of the way to the antipolar phase."}, "across the cation planes": {"motion": "The threefold oxygens go on through a plane of cations, by the Pbcm structure. That moves charge the opposite way to the other two routes.", "barrier_meV_per_formula_unit": {"r²SCAN+rVV10": 142.4, "r²SCAN": 151.4, "PBEsol": 138.1, "LDA": 135.8, "HSE06": 169.1}, "polarisation_uC_per_cm2": {"r²SCAN+rVV10": 71.9, "r²SCAN": 72.2, "PBEsol": 71.6, "LDA": 73.4}, "steepest_slope_as_a_field_there_and_back_MV_per_cm": {"r²SCAN+rVV10": [16.3, 11.7], "r²SCAN": [17.5, 12.7], "PBEsol": [16.9, 11.7], "LDA": [16.8, 11.2]}, "reversed_state's_energy_meV_per_formula_unit": {"r²SCAN+rVV10": 29.5, "r²SCAN": 28.5, "PBEsol": 29.1, "LDA": 31.0}, "r²SCAN+rVV10": {"anions'_mean_travel_against_the_cations_A": 0.799, "effective_charge_of_an_anion_over_that_travel_e": -1.99, "images": {"charge_switched_uC_per_cm2": [0.0, 9.2, 21.5, 37.2, 54.8, 74.9, 91.9, 108.1, 122.8, 134.7, 143.8], "energy_meV_per_formula_unit": [0.0, 9.5, 44.9, 97.2, 133.4, 142.3, 129.3, 94.7, 58.8, 36.1, 29.5], "largest_force_left_eV_per_A": 0.08}}, "top": {"r²SCAN+rVV10": {"a_b_c_A": [5.274, 5.02, 5.01], "volume_per_cation_site_A3": 33.17, "by_element": {"Mn": {"coordination": 4.8, "bond_A": 2.108, "bader_charge_e": 1.5}, "Zr": {"coordination": 6.2, "bond_A": 2.129, "bader_charge_e": 2.66}, "O": {"coordination": 3.2, "bond_A": 2.12, "bader_charge_e": -1.34}}, "mean_anion_shifts_from_fluorite_A": {"tetragonal_along_a": 0.344, "polar_along_c": 0.63, "antipolar_along_c": 0.632}, "moment_muB": 15.0}, "gap_eV": {"r²SCAN+rVV10": 1.46, "HSE06": 2.97}}}}, "easiest_uniform_route": {"r²SCAN+rVV10": "by the tetragonal structure", "r²SCAN": "by the tetragonal structure", "PBEsol": "by the tetragonal structure", "HSE06": "by the tetragonal structure"}, "lowest_free_path_found": {"search": "PET-MAD relaxed 8 paths, towards 2 reversed states. The one that was kept, by its r²SCAN+rVV10 top, began as the route by the tetragonal structure, taken as a moving front. It has 1 high summit in PET-MAD, of which r²SCAN+rVV10 refined 1.", "barrier_meV_per_formula_unit": {"r²SCAN+rVV10": 12.2, "r²SCAN": 12.1, "PBEsol": 10.7, "LDA": 8.3, "HSE06": 12.4}, "note": "Its rows of oxygen are in step at its top, as at a saddle of uniform reversal, though a single atom can lead the motion there. That top is lower than the bands above found.", "r²SCAN+rVV10": {"barrier_eV_per_cell": 0.39, "rows_of_oxygen_at_the_top": {"under a fifth of the way": 0, "on their way": 3, "over four fifths of the way": 5}}, "top": {"r²SCAN+rVV10": {"a_b_c_A": [5.215, 5.088, 5.093], "volume_per_cation_site_A3": 33.78, "by_element": {"Mn": {"coordination": 4.8, "bond_A": 2.119, "bader_charge_e": 1.51}, "Zr": {"coordination": 6.4, "bond_A": 2.136, "bader_charge_e": 2.68}, "O": {"coordination": 3.3, "bond_A": 2.136, "bader_charge_e": -1.35}}, "mean_anion_shifts_from_fluorite_A": {"tetragonal_along_a": 0.279, "polar_along_c": -0.146, "antipolar_along_c": -0.13}, "moment_muB": 15.0}, "gap_eV": {"r²SCAN+rVV10": 1.75, "HSE06": 3.21}}}, "changes": {"from": "ZrO2, stress-free", "the barrier to uniform reversal by the tetragonal structure, in meV per formula unit": {"r²SCAN+rVV10": -27.1, "r²SCAN": -24.7, "PBEsol": -26.4, "HSE06": -26.1, "methods_agree_on_the_sign": "yes"}, "the barrier to uniform reversal across the cation planes, in meV per formula unit": {"r²SCAN+rVV10": 13.3, "r²SCAN": 9.0, "PBEsol": 3.3, "LDA": 5.1, "HSE06": 5.3, "methods_agree_on_the_sign": "yes"}, "the barrier on the lowest free path found, in meV per formula unit": {"r²SCAN+rVV10": -30.0, "r²SCAN": -28.7, "PBEsol": -30.9, "LDA": -30.0, "HSE06": -28.5, "methods_agree_on_the_sign": "yes"}, "the polarisation that reverses by the tetragonal structure, in μC/cm²": {"r²SCAN+rVV10": -13.3, "r²SCAN": -11.5, "PBEsol": -12.1, "LDA": -15.4, "methods_agree_on_the_sign": "yes"}, "the polarisation that reverses across the cation planes, in μC/cm²": {"r²SCAN+rVV10": 5.4, "r²SCAN": 4.4, "PBEsol": 5.4, "LDA": 7.3, "methods_agree_on_the_sign": "yes"}}, "r²SCAN+rVV10_structure_at_the_top_by_the_tetragonal_structure": {"cell_A": [[10.423, 0.0, 0.0], [0.0, 10.18, 0.0], [0.0, 0.0, 10.185]], "fractional_positions": {"Mn": "0.9781 0.0226 0.0290; 0.2536 0.4891 0.2658; 0.4910 0.4960 0.5170", "Zr": "0.9908 0.0062 0.5311; 0.0083 0.2404 0.2777; 0.0098 0.2426 0.7796; 0.9867 0.5133 0.0280; 0.0062 0.4908 0.5129; 0.9987 0.7387 0.2862; 0.0249 0.7245 0.7602; 0.2547 0.0087 0.2751; 0.2561 0.0062 0.7839; 0.2333 0.2423 0.0278; 0.2418 0.2459 0.5254; 0.2661 0.4928 0.7723; 0.2530 0.7443 0.0121; 0.2471 0.7563 0.5208; 0.4864 0.0113 0.0233; 0.4899 0.0017 0.5281; 0.5050 0.2463 0.2800; 0.5104 0.2604 0.7599; 0.4843 0.5064 0.0326; 0.5216 0.7434 0.2749; 0.5144 0.7381 0.7671; 0.7595 0.0070 0.2712; 0.7434 0.0130 0.7672; 0.7348 0.2442 0.0256; 0.7431 0.2527 0.5212; 0.7544 0.5043 0.2771; 0.7652 0.5017 0.7685; 0.7396 0.7420 0.0286; 0.7547 0.7532 0.5290", "O": "0.1332 0.1117 0.1559; 0.1078 0.1103 0.4034; 0.1415 0.1104 0.6513; 0.1016 0.1108 0.9019; 0.0734 0.3599 0.1199; 0.1521 0.3563 0.3823; 0.0918 0.3546 0.6267; 0.1769 0.3404 0.8608; 0.1134 0.6716 0.1282; 0.1212 0.6165 0.3930; 0.1548 0.6135 0.6436; 0.1191 0.5968 0.8893; 0.1529 0.8585 0.3505; 0.0956 0.8501 0.6103; 0.1450 0.8552 0.8773; 0.3847 0.1404 0.1485; 0.3595 0.1234 0.4003; 0.3936 0.1293 0.6499; 0.3523 0.1322 0.9019; 0.3183 0.4066 0.0946; 0.4068 0.3909 0.3632; 0.3458 0.3773 0.6280; 0.4292 0.4026 0.8647; 0.3838 0.6428 0.1617; 0.3993 0.6446 0.6252; 0.3647 0.6340 0.8910; 0.3178 0.9009 0.1177; 0.3992 0.8530 0.3934; 0.3367 0.8933 0.6332; 0.4136 0.8830 0.8799; 0.6360 0.1070 0.1449; 0.6054 0.1076 0.3960; 0.6393 0.1228 0.6406; 0.5967 0.1173 0.8922; 0.5715 0.3487 0.1146; 0.6672 0.3458 0.3600; 0.6015 0.3691 0.6208; 0.6780 0.3507 0.8622; 0.6337 0.6115 0.1480; 0.6091 0.6130 0.3984; 0.6620 0.6353 0.6583; 0.6128 0.6149 0.9011; 0.5884 0.8589 0.1255; 0.6633 0.8594 0.3769; 0.5999 0.8731 0.6335; 0.6819 0.8629 0.8813; 0.8763 0.1502 0.1519; 0.8604 0.1279 0.3983; 0.8885 0.1329 0.6461; 0.8511 0.1242 0.8940; 0.8182 0.4065 0.1063; 0.9081 0.3892 0.3668; 0.8462 0.3885 0.6186; 0.9261 0.4017 0.8676; 0.8790 0.6326 0.1566; 0.8628 0.6304 0.4013; 0.9076 0.6217 0.6410; 0.8710 0.6553 0.8957; 0.8622 0.8858 0.1269; 0.9026 0.8812 0.3969; 0.8578 0.8775 0.6631"}}, "notes_on_the_results": {"doubts": ["Of two searches for the stress-free polar phase, before any neutral vacancy was added, the less distorted cell was kept, which lay 20% of the way to another phase or variant. The other, at 28%, was 5 meV per formula unit lower in r²SCAN+rVV10.", "The free path reaches the same state as the route by the tetragonal structure over a lower top whose rows are also in step, so that band's barrier may be only an upper bound. The rest of the free path needn't be uniform, though.", "In images of the route by the tetragonal structure, our DFT code warned of lower_energy_magnetic_state."]}, "run_times": ["tighter r²SCAN+rVV10 relaxations of the phases in our DFT code, 12 runs (93 atoms): 70 to 352 s each on 8 vCPUs (AMD EPYC, Intel Xeon).", "one route's r²SCAN+rVV10 relaxations and elastic bands in our DFT code, with starts and steps from PET-MAD, 3 runs (93 atoms): 749 to 2,587 s each on 8 vCPUs (AMD EPYC).", "a search for paths with PET-MAD, and its r²SCAN+rVV10 saddles in our DFT code, 2 runs (93 atoms): 468 to 881 s each on 16 vCPUs (AMD EPYC).", "r²SCAN+rVV10 single points in our DFT code, with a search for lower electronic states and Bader charges (93 atoms): 1,730 s on 16 vCPUs (Intel Xeon).", "the phases, bands and saddle relaxed again in r²SCAN, in our DFT code, with steps from PET-MAD (93 atoms): 4,100 s on 8 vCPUs (AMD EPYC).", "tighter r²SCAN relaxations of the phases in our DFT code (93 atoms): 290 s on 8 vCPUs (AMD EPYC).", "r²SCAN single points in our DFT code, with a search for lower electronic states (93 atoms): 954 s on 16 vCPUs (AMD EPYC).", "the phases, bands and saddle relaxed again in PBEsol, in our DFT code, with steps from PET-MAD (93 atoms): 1,466 s on 8 vCPUs (AMD EPYC).", "tighter PBEsol relaxations of the phases in our DFT code (93 atoms): 582 s on 8 vCPUs (Intel Xeon).", "PBEsol single points in our DFT code, with a search for lower electronic states (93 atoms): 492 s on 16 vCPUs (Intel Xeon).", "the phases, bands and saddle relaxed again in LDA, in our DFT code, with steps from PET-MAD (93 atoms): 1,684 s on 8 vCPUs (AMD EPYC).", "tighter LDA relaxations of the phases in our DFT code (93 atoms): 180 s on 8 vCPUs (AMD EPYC).", "LDA single points in our DFT code, with a search for lower electronic states (93 atoms): 414 s on 16 vCPUs (Intel Xeon 6975P-C).", "HSE06 single points in our DFT code, with a search for lower electronic states (93 atoms): 123 s on one H100.", "r²SCAN+rVV10 single points in our DFT code, with a search for lower electronic states and Berry phases (93 atoms): 2,031 s on 16 vCPUs (AMD EPYC).", "r²SCAN single points in our DFT code, with a search for lower electronic states and Berry phases (93 atoms): 5,269 s on 16 vCPUs (Intel Xeon Platinum 8259CL).", "PBEsol single points in our DFT code, with a search for lower electronic states and Berry phases (93 atoms): 1,345 s on 16 vCPUs (Intel Xeon).", "LDA single points in our DFT code, with a search for lower electronic states and Berry phases (93 atoms): 883 s on 16 vCPUs (Intel Xeon 6975P-C).", "r²SCAN+rVV10 single points in our DFT code, with a search for lower electronic states, 2 runs (93 atoms): 250 to 274 s each on 16 vCPUs (AMD EPYC)."]}